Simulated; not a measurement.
{"formula": "ZrMnRh4Zn2", "space_group": "P4/mmm", "property": "magnetocrystalline anisotropy and orbital moments", "method": {"name": "r²SCAN with spin–orbit coupling, in the projected form, by second variation, summed by tetrahedra", "program": "dft", "known_error": "On 20 ferromagnetic metals in our tests, given their measured structures and orders, it had the measured easy direction for 16 and the anisotropy constant within a factor of two for 10, but another order can reverse its sign. r²SCAN has no unique form for spins that can tilt. On 60 random magnets with small cells, in the DFT code but with smearing, older PAW data and coarser k-meshes, the spin–orbit part in its multicollinear form, which we trust less, differed from the projected form's by a median of 21%, and had the other sign for 6. In the projected form, second variation came within 10% of self-consistent runs for 56 of the 58 of those that had both."}, "notes": ["In the calculated order, spins are opposed in half of the Mn–Mn pairs at 4.33 Å and in all at 6.13 Å. The real crystal's pattern can be another.", "The anisotropy is for 0 K, and includes the dipolar energy. We haven't tested the orbital moments against measurements.", "The remaining notes are on the crystal's structure and ground state.", "r²SCAN can give a metal moments that are too large, or that the real one lacks, and can choose the wrong order."], "structure": {"cell": {"a": 4.333, "c": 6.15}, "sites": [["Zr", "1a", 0, 0, 0], ["Mn", "1d", 0.5, 0.5, 0.5], ["Rh", "4i", 0, 0.5, 0.2606], ["Zn", "1b", 0, 0, 0.5], ["Zn", "1c", 0.5, 0.5, 0]], "relaxed_in": "r²SCAN", "starting_structure": "a calculated one from the Open Quantum Materials Database"}, "values": {"anisotropy_constant_MJ_per_m3": 0.7, "anisotropy_energy_meV_per_magnetic_atom": 0.5, "easy_axis": "b", "hard_axis": "c", "direction_is_clear_of_the_k_point_error": true, "orbital_moments_μB": {"spins along b": {"Mn": 0.024, "Rh": -0.013}, "spins along a": {"Mn": 0.025, "Rh": 0.002}}}, "ground_state": {"method": "r²SCAN", "program": "dft", "energy_above_hull_meV_per_atom": 0, "magnetic_order": "antiferromagnetic"}, "notes_on_the_results": {"notes": ["Spin–orbit coupling is added to the collinear state by second variation. In r²SCAN the spin moments within atomic spheres are Mn ±3.87; Rh ±0.07 and 0.00 μB.", "The easiest direction is b. Spins along a cost 0.50 meV per magnetic atom more, and along c, the hardest, 0.70. The barrier between the first two is K = 0.70 MJ/m³, to within about 0.04 from the k-points and how they are summed. The order has less symmetry than the crystal, and this is for the domain whose spins are reversed by the shortest step along b and kept by that along a.", "In meV per magnetic atom, the energy along a less that along b is made of +0.50 from spin–orbit coupling in second variation with smearing, +0.06 from removing the smearing and −0.06 from the dipolar fields between the atoms (without a sample's shape). Half the change in each element's spin–orbit energy is Zr +0.01, Mn −0.03, Rh +0.49, Zn +0.01. That splits what two elements cause together equally between them, and would add up to the first part if second order were exact.", "Orbital moments are means over a site's atoms, projected on orthogonalised (Löwdin) atomic orbitals, in second variation, and positive where parallel to the atom's spin.", "The dipolar part is summed over the spin density of the run without spin–orbit coupling. It leaves out each atom's field on itself, taking an atom to be all the points that lie nearest to it.", "In its projected form, r²SCAN sees the spin density only along the direction that is being tested, so a tilt of the spins away from that direction has no exchange field.", "The finest k-mesh has 1,800 points. The directions' energies are summed on it by tetrahedra, which have no smearing but converge more slowly with the k-mesh. The density, the spin and orbital moments and the elements' shares have a Gaussian smearing of 0.1 eV. The PAW data and the cutoff, of 528 eV, are the defaults of the DFT code."]}, "run_times": {"this_property": ["r²SCAN single point (16 atoms, 225 k-points, spin-polarised): 54 s on 8 vCPUs (Intel Xeon).", "NumPy and SciPy, dipolar sum over the spin density: 12 s on 8 vCPUs (Intel Xeon).", "r²SCAN single point with force-theorem magnetic anisotropy, continued from the converged state (16 atoms, 225 k-points, 1,800-point k-mesh for the non-self-consistent bands, spin-polarised): 13 min on 8 vCPUs (Intel Xeon).", "Together these used 1.9 vCPU-hours."]}}